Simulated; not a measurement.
{"formula": "Np3(SH)S5", "space_group": "Cmc2_1", "property": "electric field gradients and quadrupole couplings", "method": {"name": "r²SCAN", "program": "dft", "known_error": "In our tests on 74 crystals, none a known magnet or with a U, 83 quadrupole couplings lay typically 10% from the measured ones, but small ones can be far off, and in four salts with nearly degenerate d orbitals Fe's Mössbauer splittings were mostly 1.6 to 3 times too large."}, "notes": ["Spin–orbit coupling is left out, which can move the gradients at and beside Np. In our tests it moved some heavy elements' by next to nothing, and Bi's in Bi₂Se₃ by over half.", "The gradients are those of the magnetic state, whose order, uneven filling of the orbitals or slight distortion can give a site a gradient or an asymmetry that the structure's symmetry forbids. An NQR line leaves out the hyperfine field of that order, which would split it.", "Our tests had no ²H.", "The remaining notes are on the crystal's structure and ground state.", "A partly filled 5f shell has several states in r²SCAN, and a calculation can end in one that is up to 0.1 eV per atom above the lowest, with another gap and another ranking of the magnetic orders.", "The ground state's moments on neptunium are the spins alone, without the orbital moments that spin–orbit coupling brings. The real moments on neptunium, and their order, may be quite different, or they may vanish.", "r²SCAN puts the filled 5f levels of neptunium too high and the empty ones too low, which can close a gap, and then makes its magnetic order unreliable.", "r²SCAN can give a metal moments that are too large, or that the real one lacks, and can choose the wrong order."], "caution": "Some of these results are doubtful; see the notes after them.", "values": {"sites": null}, "structure": {"cell": {"a": 10.694, "b": 13.196, "c": 6.559}, "sites": [["Np", "4a", 0, 0.1047, 0], ["Np", "8b", 0.183, 0.3957, 0.0994], ["H", "4a", 0, 0.2637, 0.474], ["S", "4a", 0, 0.2681, 0.2679], ["S", "4a", 0, 0.484, 0.8622], ["S", "8b", 0.1604, 0.0324, 0.2943], ["S", "8b", 0.1673, 0.2277, 0.831]], "relaxed_in": "r²SCAN", "starting_structure": "a calculated one from the Alexandria database"}, "ground_state": {"method": "r²SCAN", "program": "dft", "energy_above_hull_meV_per_atom": 88, "magnetic_order": "ferromagnetic"}, "notes_on_the_results": {"notes": ["The gradients are for atoms at rest. Vzz is the tensor's principal value of largest size, in 10²¹ V/m², and η its asymmetry. C_Q is the size of eQVzz/h, for ³³S, which has spin 3/2 and Q = −69.4 mb (Stone, IAEA, INDC(NDS)-0833, 2021). A site's number counts its element's sites in the structure's order. None is given as a value, since a gradient at S didn't settle.", "At S1, Vzz = +14.5 towards a neighbouring H and η = 0.10, so ³³S has C_Q = 24.3 MHz and its NQR line at 12.2 MHz.", "At S2, Vzz = −2.71 at 86° to its shortest bond (to Np) and η = 0.19, so ³³S has C_Q = 4.55 MHz and its NQR line at 2.29 MHz.", "The gradient at S3 didn't settle, since its Vzz of about +1.30 changes by 0.72 on a coarser mesh of k-points.", "The gradient at S4 didn't settle, since its Vzz of about −1.65 changes by 0.72 on a coarser mesh of k-points.", "By Löwdin's projections, S1's p orbital along the axis of Vzz holds 1.22 electrons, and the two across it 1.61 each on average; S2's p orbital along the axis of Vzz holds 1.60 electrons, and the two across it 1.49 each on average. These counts move charge from anions to cations, so they compare only between sites with like neighbours, and to about 0.03 electron. In our tests such counts followed large changes of a gradient, but not always those of about 10%.", "Vzz at other sites: Np1 +15.3, Np2 +13.6, H +1.99. Vzz at Np is unsure, since the f shell may be partly filled, and this calculation can't be relied on for which of its orbitals are filled.", "At another element's site that isn't called unsure, a coarser mesh of k-points may change the gradient by up to a quarter, or by 0.04 × 10²¹ V/m² where it is small."]}, "run_times": {"this_property": ["r²SCAN single point with electric field gradients, with its SCF unconverged (20 atoms, 448 k-points, spin-polarised): 16 min on 16 vCPUs (Intel Xeon).", "r²SCAN single point with electric field gradients (20 atoms, 448 k-points, spin-polarised): 19 min on 32 vCPUs (Intel Xeon).", "r²SCAN single point with electric field gradients (20 atoms, 200 k-points, spin-polarised): 17 min on 16 vCPUs (Intel Xeon).", "r²SCAN single point (20 atoms, 192 k-points, spin-polarised): 13 min on 16 vCPUs (Intel Xeon).", "Together these used 23 vCPU-hours."]}}